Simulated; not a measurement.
{"formula": "Ta2VRh5", "space_group": "Pbam", "property": "orbital make-up of the electronic states", "method": {"name": "r²SCAN, with Löwdin's projections of the states", "program": "our DFT code", "known_error": "In our tests on 61 crystals, our DFT code and VASP agreed within 0.05 eV on a centre and 1 point on a share nine times in ten, but another choice of orbitals often changes a share by 10 to 60% of itself, and typically moves a centre by 0.1 eV, or by 0.3 for an early metal's d and 0.7 for a metal's p."}, "notes": ["Our DFT code projects the states on free atoms' orbitals, made orthogonal by Löwdin's method, and our own script averages over energy, so counts and shares are approximate.", "A shell's centre is the mean energy of the middle 80% of its filled states, over all its element's atoms, and its marks are the means around their 10% and 90% points. Its count includes its share of the bonds, so a formally empty shell has one too.", "Energies are from the Fermi level, and states are counted down to −12 eV, or −17 for Ta 5d and V 3d. A shell may have gaps between its marks, so its centre is a mean and needn't be a level. Weight in a distant band can pull a mark far out, and the centre too.", "Densities of states are of both spins, and are converged to about 5%, except beside narrow peaks and in dips. Those at the Fermi level are averaged over about 0.1 eV, so beside a steep edge they take in its tail.", "The rest of the states lies in shells that aren't named, such as most elements' outer s, or in no orbital, as between the atoms. Most metals' empty p shells aren't projected on, so their neighbours' counts and shares take in part of that weight.", "These states are calculated without spin–orbit coupling, which would split Ta 5d.", "The remaining notes are on the crystal's structure and ground state.", "r²SCAN can give a metal moments that are too large, or that the real one lacks, and can choose the wrong order."], "structure": {"cell": {"a": 5.478, "b": 10.918, "c": 3.909}, "sites": [["Ta", "4g", 0.2126, 0.365, 0], ["V", "2b", 0, 0, 0.5], ["Rh", "2d", 0, 0.5, 0.5], ["Rh", "4g", 0.2219, 0.116, 0], ["Rh", "4h", 0.0347, 0.7539, 0.5]], "relaxed_in": "r²SCAN", "starting_structure": "a calculated one from the Alexandria database"}, "values": {"filled_shells": {"Ta 5d": {"electrons_per_atom": 3.8, "centre_eV": -3.39, "lower_mark_eV": -5.5, "upper_mark_eV": -0.9}, "V 3d": {"electrons_per_atom": 3.7, "centre_eV": -2.01, "lower_mark_eV": -4.7, "upper_mark_eV": -0.3}, "Rh 4d": {"electrons_per_atom": 8.2, "centre_eV": -3.22, "lower_mark_eV": -5.3, "upper_mark_eV": -1.2}}, "states_at_the_fermi_level_per_eV_per_atom": 0.47, "mean_states_per_eV_per_atom_in_ranges_from_the_fermi_level": {"−1.5 to 0 eV": 0.84, "−0.3 to 0 eV": 0.51, "0 to 0.3 eV": 0.59, "0 to 1.5 eV": 0.72}, "shares_at_the_fermi_level_percent": {"Rh 4d": 46, "V 3d": 26, "Ta 5d": 15, "the rest": 13}, "states_at_the_fermi_level_per_eV_per_atom_of_its_element": {"Ta 5d": 0.28, "V 3d": 0.98, "Rh 4d": 0.34}}, "ground_state": {"method": "r²SCAN", "program": "our DFT code", "energy_above_hull_meV_per_atom": 13, "magnetic_order": "antiferromagnetic"}, "notes_on_the_results": {"notes": ["Within 1.5 eV of the Fermi level the density of states, per eV and atom and averaged over about 0.1 eV, is highest (1.16) at −1.45 eV. Within 1.5 eV of the Fermi level it is lowest (0.47) at −0.05 eV."]}, "run_times": {"this_property": ["Our DFT code, r²SCAN single point with density of states (32 atoms, 140 k-points, 648-point k-mesh for the density of states, spin-polarised): 7.0 min on 16 vCPUs (AMD EPYC)."]}}